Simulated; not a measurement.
{"formula": "MnIrPd6", "space_group": "Fm-3m", "property": "Mössbauer parameters", "of": {"nucleus": "193Ir"}, "method": {"name": "r²SCAN", "program": "dft", "known_error": "These runs use the DFT code's usual PAW data, as the ground state did."}, "notes": ["The hyperfine field rests on the calculated magnetic order, leaves out its orbital and dipolar parts, which can be as large, and isn't given as a value. It has hardly been tested at this nucleus, and may be several times off.", "Spin–orbit coupling is left out, which can move the gradients at and beside Ir. In our tests it moved some heavy elements' by next to nothing, and Bi's in Bi₂Se₃ by over half.", "The gradients are those of the magnetic state, whose order, uneven filling of the orbitals or slight distortion can give a site a gradient or an asymmetry that the structure's symmetry forbids.", "The remaining notes are on the crystal's structure and ground state.", "r²SCAN can give a metal moments that are too large, or that the real one lacks, and can choose the wrong order."], "structure": {"cell": {"a": 7.788}, "sites": [["Mn", "4a", 0, 0, 0], ["Ir", "4b", 0.5, 0.5, 0.5], ["Pd", "24d", 0, 0.25, 0.25]], "relaxed_in": "r²SCAN", "starting_structure": "a calculated one from the Open Quantum Materials Database"}, "values": {"sites": {"Ir": {"isomer_shift_mm_per_s": 0.18, "quadrupole_splitting_mm_per_s": -0.07, "contact_hyperfine_field_T": null}}}, "ground_state": {"method": "r²SCAN", "program": "dft", "energy_above_hull_meV_per_atom": 58, "magnetic_order": "antiferromagnetic"}, "notes_on_the_results": {"notes": ["The parameters are for atoms at rest. Velocities are for the γ ray of 73 keV. The splitting has the sign of eQVzz, for the ground level's tabulated quadrupole moment Q of +751 mb (Stone, IAEA, INDC(NDS)-0833, 2021).", "At Ir, a coarser mesh of k-points changes the quadrupole splitting by 0.07 mm/s.", "So its gradient, in 10²¹ V/m², isn't given as a value: Vzz = −0.44 along ⟨100⟩ and η = 0.", "At Ir the calculation gives a contact hyperfine field of size 0.3 T.", "By Löwdin's projections in the DFT code, Ir's d orbitals hold 7.93 electrons, and dxy + dx²−y² − (dxz + dyz)/2 − dz² is 0.00, with z along the axis of Vzz. These counts move charge from anions to cations, so they compare only between sites with like neighbours, and to about 0.03 electron. A positive imbalance makes Vzz more positive, but uneven p orbitals, which aren't counted, often outweigh it.", "The isomer shift is against Ir metal, from the density at the nucleus by a straight line that is fitted to the measured shifts of 7 sites. So few sites make the known error itself unsure, and five of them are complex ions, which we calculated in salts of our own choice.", "The structure's symmetry would allow no gradient at Ir, but the magnetic order, or a distortion too slight to be shown, breaks that symmetry."]}, "run_times": {"this_property": ["r²SCAN single point with electric field gradients (16 atoms, 768 k-points, spin-polarised): 4.4 min on 16 vCPUs (Intel Xeon).", "r²SCAN single point with electric field gradients on a coarser k-mesh as a check (16 atoms, 392 k-points, spin-polarised): 2.6 min on 4 vCPUs (Intel Xeon).", "r²SCAN single point (16 atoms, 512 k-points, spin-polarised): 75 s on 16 vCPUs (AMD EPYC).", "Together these used 1.7 vCPU-hours."]}}